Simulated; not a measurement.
{"material": "amorphous Si₇₉La₂₁ oxynitride with 21% N", "family": "silicate glasses and oxynitrides", "design": {"base": "Si", "second": "La", "second_percent": 21, "third": null, "third_percent": 0, "fourth": null, "fourth_percent": 0, "nitrogen": 21}, "nominal_atomic_percent": {"La": 7.74, "N": 13.26, "O": 49.9, "Si": 29.1}, "method": "One cell of this glass, which learned potentials quenched from the melt and DFT then relaxed. One cell's values scatter about the glass's. Springs kept the hot anions from pairing. So fast a quench leaves more disorder than a real glass has, and the composition may really crystallise or unmix. VASP then calculated the cells in r²SCAN+rVV10 at one k-point, without spin. A cell counts as relaxed if no force is over 0.15 eV/Å. A learned potential proposes how the ions follow a strain or a field, and directions in which it slides are pinned. That can leave one cell's modulus a fifth too high. The moduli are Voigt's averages, an upper bound. Neighbours are counted within 1.32 times the cation's usual distance to its three nearest anions, and their means are over the cations. The mean bond length averages each kind of bond's median. The formation energy is from the elements' crystals and molecules, whose runs had their own cutoff and k-meshes, with no correction. The electrons' responses are plain r²SCAN's. The spectrum is of independent electrons on a finer mesh, with the empty bands raised by HSE06's shift. Tauc's line is fitted where α is 30,000 to 200,000 per cm, and no gap is given where it ends well below the cells' lowest transitions. The index is at 633 nm, from ε∞ in a finite field, with that spectrum's dispersion.", "check_against_measurements": {"summary": "Against measurements on dense films and bulk glasses of oxides and oxynitrides, this method's mean error, and its root-mean-square error in a change, were: density 1% low and 5% (45 cases); Young's modulus 18% low and 21% (29 cases); index 1% high and 3% (34 cases); dielectric constant κ 3% low and 37% (76 cases); Tauc gap 13% low and 23% (31 cases, and 1 with no value). Over amorphous materials of all sorts, they were 1% high and 2% for 50 bond lengths, and 1% high and 13% for 53 coordination numbers. No formation energy or thermal conductivity was compared.", "properties": {"density": {"bar": "met", "least_change_taken_as_resolved": "12%"}, "Young's modulus": {"bar": "missed, with an error in a change of 21% (23% among films), against a bar of 11% and 64% for predicting no change", "least_change_taken_as_resolved": "26%"}, "refractive index": {"bar": "missed, with an error in a change of 4.1% among films, against a bar of 3.5% and 19% for predicting no change", "least_change_taken_as_resolved": "7%"}, "dielectric constant κ": {"bar": "missed, with an error in a change of 37% (45% among films), against a bar of 15% and 90% for predicting no change", "least_change_taken_as_resolved": "57%"}, "Tauc gap": {"bar": "missed, with an error in a change of 23%, against a bar of 9% and 39% for predicting no change", "least_change_taken_as_resolved": "26%"}, "mean bond length": {"bar": "missed, with an error in a change of 2.7% among films, against a bar of 2% and 22% for predicting no change", "least_change_taken_as_resolved": "4%"}, "mean coordination number": {"bar": "missed, with an error in a change of 13% (15% among films), against a bar of 10% and 69% for predicting no change", "least_change_taken_as_resolved": "17%"}}}, "atoms_in_the_cell": {"La": 7, "N": 13, "O": 49, "Si": 29}, "density_g_per_cm3": 3.445, "youngs_modulus_gpa": 92.849, "mean_coordination": 4.611, "mean_bond_length_angstrom": 1.924, "formation_energy_ev_per_atom": -2.671, "static_dielectric_constant": 8.974, "refractive_index": 1.73, "tauc_gap_ev": 5.351, "bulk_modulus_gpa": 62.735, "shear_modulus_gpa": 37.041, "electronic_dielectric_constant": 2.939, "hse06_gap_between_levels_at_gamma_ev": 4.841, "failures": [], "structure_from_the_learned_potential": {"cubic_cell_side_angstrom": 11.01, "positions_angstrom": {"La": [[10.194, 0.891, 9.986], [2.357, 2.373, 2.138], [7.655, 6.152, 9.571], [0.936, 9.042, 7.204], [4.136, 2.888, 5.412], [4.064, 6.926, 6.407], [6.412, 1.13, 8.23]], "N": [[0.999, 10.883, 4.958], [2.266, 9.597, 2.775], [9.158, 3.55, 2.593], [8.704, 4.36, 0.058], [10.378, 6.189, 3.237], [3.739, 0.314, 3.945], [7.512, 5.481, 7.12], [0.174, 2.863, 0.794], [0.239, 5.707, 0.503], [3.488, 0.575, 1.122], [0.389, 8.016, 1.323], [7.449, 0.442, 10.562], [9.407, 10.261, 5.56]], "O": [[6.405, 6.266, 4.679], [3.133, 4.652, 0.826], [0.22, 6.285, 5.878], [3.189, 6.966, 10.76], [8.678, 0.95, 7.766], [2.048, 6.092, 2.667], [10.683, 3.968, 9.435], [2.518, 0.618, 9.562], [2.818, 9.001, 5.534], [4.549, 2.376, 9.977], [10.366, 1.764, 5.781], [2.849, 7.94, 8.18], [9.543, 9.857, 10.468], [0.919, 8.019, 9.731], [7.166, 8.896, 6.502], [1.046, 10.593, 0.535], [6.172, 4.327, 0.308], [6.475, 2.796, 6.405], [7.048, 2.403, 1.56], [1.876, 5.386, 9.267], [9.754, 8.363, 7.44], [4.368, 4.947, 9.578], [3.722, 3.961, 3.171], [3.15, 9.383, 10.46], [6.85, 7.934, 2.802], [8.722, 4.928, 4.837], [0.034, 0.105, 7.775], [5.629, 7.454, 8.095], [5.366, 10.183, 7.894], [0.156, 1.713, 3.204], [0.081, 8.456, 4.683], [9.269, 1.098, 1.398], [9.457, 7.178, 10.168], [7.184, 10.731, 2.229], [7.48, 9.057, 9.026], [4.896, 4.751, 6.773], [7.173, 5.25, 2.359], [4.93, 9.454, 2.034], [3.977, 1.76, 7.537], [4.718, 6.321, 2.583], [2.584, 5.172, 5.534], [0.764, 4.1, 7.099], [0.158, 4.096, 4.504], [6.469, 3.736, 8.805], [8.811, 7.388, 5.263], [7.129, 8.826, 0.461], [1.969, 2.401, 4.914], [2.069, 2.935, 9.042], [10.541, 10.078, 2.776]], "Si": [[9.842, 0.551, 6.746], [0.635, 1.563, 4.799], [7.938, 9.801, 10.405], [3.292, 1.909, 8.955], [10.153, 2.32, 2.031], [0.58, 6.452, 2.015], [1.067, 4.119, 8.658], [8.755, 8.831, 6.317], [6.297, 6.418, 3.018], [6.518, 9.266, 1.905], [3.754, 10.523, 2.426], [7.619, 0.935, 1.18], [1.035, 4.843, 5.687], [2.616, 10.812, 10.955], [10.4, 7.014, 4.704], [3.062, 5.423, 10.383], [6.286, 8.898, 7.925], [7.663, 3.973, 1.354], [10.394, 4.246, 0.061], [0.83, 9.56, 1.86], [10.89, 7.315, 10.825], [2.574, 8.069, 9.757], [2.539, 10.179, 4.434], [10.65, 10.015, 4.385], [6.376, 4.218, 7.176], [5.39, 3.787, 10.049], [7.768, 5.974, 5.57], [3.454, 5.321, 2.357], [9.808, 4.59, 3.698]]}}, "structure_relaxed_by_dft": {"cubic_cell_side_angstrom": 10.989, "positions_angstrom": {"La": [[10.202, 0.938, 9.976], [2.353, 2.377, 2.09], [7.625, 6.047, 9.536], [0.948, 8.982, 7.186], [4.288, 2.565, 5.289], [4.134, 6.847, 6.42], [6.424, 1.022, 8.254]], "N": [[1.013, 10.87, 4.963], [2.241, 9.601, 2.767], [9.159, 3.551, 2.617], [8.688, 4.288, 0.069], [10.335, 6.21, 3.229], [3.766, 0.273, 3.954], [7.438, 5.438, 7.084], [0.195, 2.86, 0.805], [0.196, 5.716, 0.498], [3.502, 0.569, 1.112], [0.366, 8.027, 1.304], [7.445, 0.541, 10.594], [9.368, 10.278, 5.58]], "O": [[6.379, 6.28, 4.647], [3.129, 4.622, 0.839], [0.103, 6.298, 5.91], [3.213, 6.937, 10.749], [8.713, 1.026, 7.802], [2.024, 6.089, 2.636], [10.666, 3.938, 9.41], [2.485, 0.598, 9.529], [2.81, 8.938, 5.519], [4.525, 2.318, 9.932], [10.389, 1.783, 5.798], [2.877, 7.878, 8.167], [9.522, 9.875, 10.487], [0.918, 7.982, 9.697], [7.101, 8.811, 6.483], [1.037, 10.603, 0.54], [6.162, 4.242, 0.294], [6.524, 2.672, 6.392], [7.014, 2.396, 1.702], [1.871, 5.361, 9.282], [9.706, 8.352, 7.424], [4.363, 4.9, 9.548], [3.693, 3.95, 3.202], [3.125, 9.352, 10.447], [6.864, 7.896, 2.703], [8.697, 4.936, 4.825], [0.058, 0.086, 7.775], [5.74, 7.447, 8.299], [5.227, 10.122, 7.764], [0.206, 1.744, 3.226], [0.06, 8.466, 4.672], [9.261, 1.116, 1.452], [9.388, 7.184, 10.127], [7.175, 10.681, 2.222], [7.457, 9.451, 8.882], [4.876, 4.599, 6.656], [7.143, 5.226, 2.34], [4.91, 9.41, 2.013], [3.972, 1.686, 7.481], [4.699, 6.309, 2.563], [2.529, 5.428, 5.516], [0.808, 4.133, 7.073], [0.2, 4.128, 4.499], [6.444, 3.671, 8.756], [8.749, 7.405, 5.235], [7.054, 8.857, 0.349], [2.031, 2.413, 4.963], [2.067, 2.906, 8.99], [10.505, 10.092, 2.788]], "Si": [[9.844, 0.573, 6.764], [0.689, 1.585, 4.827], [7.919, 9.89, 10.377], [3.277, 1.866, 8.891], [10.163, 2.33, 2.061], [0.55, 6.465, 2.002], [1.075, 4.107, 8.634], [8.7, 8.831, 6.31], [6.279, 6.406, 2.986], [6.496, 9.237, 1.84], [3.749, 10.489, 2.413], [7.615, 0.959, 1.241], [1.031, 4.93, 5.685], [2.61, 10.788, 10.932], [10.335, 7.034, 4.692], [3.073, 5.393, 10.374], [6.245, 8.913, 7.925], [7.647, 3.938, 1.374], [10.381, 4.232, 0.064], [0.799, 9.565, 1.858], [10.826, 7.322, 10.79], [2.58, 8.028, 9.739], [2.538, 10.128, 4.437], [10.616, 10.031, 4.398], [6.362, 4.121, 7.114], [5.378, 3.722, 10.007], [7.732, 5.973, 5.556], [3.431, 5.309, 2.378], [9.808, 4.605, 3.708]]}}, "run_times": ["melt and quench on the learned potential PET-MAD-S 1.6 (with VASP's single points, to correct its pressure), 6 runs (95 to 103 atoms): 5,877 to 8,955 s each on 4 vCPUs (AMD EPYC).", "r²SCAN+rVV10 relaxation in VASP, 6 runs (95 to 103 atoms): 268 to 1,164 s each on 16 vCPUs (AMD EPYC, Intel Xeon).", "r²SCAN response to a field in VASP, 4 runs (95 to 103 atoms): 1,688 to 2,919 s each on 16 vCPUs (AMD EPYC).", "r²SCAN+rVV10 force constants in VASP, 4 runs (95 to 103 atoms): 593 to 1,526 s each on 16 vCPUs (AMD EPYC, Intel Xeon).", "r²SCAN+rVV10 elastic constants in VASP, 6 runs (95 to 103 atoms): 773 to 1,616 s each on 16 vCPUs (AMD EPYC, Intel Xeon).", "HSE06 levels in VASP, 4 runs (95 to 103 atoms): 157 to 369 s each on 16 vCPUs (AMD EPYC, Intel Xeon).", "r²SCAN optical spectrum in VASP, 4 runs (95 to 103 atoms): 763 to 1,176 s each on 16 vCPUs (AMD EPYC, Intel Xeon).", "r²SCAN response to a field in VASP (again, by damped steps, as the Born charges had missed their sum rule) (98 atoms): 2,802 s on 16 vCPUs (AMD EPYC)."]}